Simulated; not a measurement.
{"formula": "Sc3Al4", "space_group": "Immm", "property": "optical response and colour of a metal", "method": {"name": "r²SCAN", "program": "dft", "known_error": "In our tests on 21 metals, its reflectance near 633 nm missed the measured one by 4 percentage points in the median, but by 19 to 28 in copper, TiN and AuAl₂, and in an earlier test by 38 in VN."}, "notes": ["The spectrum is that of independent particles, without local fields or spin–orbit coupling. The free electrons' damping isn't calculated, but taken as 0.1 eV. The transitions between bands are smeared by 0.1 eV, and their lifetimes, which would smooth peaks and dips, are left out.", "A reflectance is a flat surface's at normal incidence, and the colour is that of its mirror reflection in daylight. They and ε are means over polarisations. The film is free-standing and has that mean ε, and the sunlight is AM1.5G. The sphere is far smaller than the wavelength, and a value for a range is a mean over photon energy. The dip is the lowest clear local minimum from 390 to 750 nm, and its place is only rough.", "These are the figures of the magnetic order that is given, and can change much with that order. The plasma energy and colour can be far off if the moments are false.", "The lowest plasmon is taken as the first energy at which ε₁ rises through zero with an ε₂ under 2, or under 5 if that zero is sharp. The strongest peak of energy loss can lie far higher. Over 8 eV ε₁ often grazes zero, so the plasmon can be many eV wide, and another zero could have counted. Its energy hasn't been tested against measurement."], "caution": "The crystal's structure or ground state is in some doubt; see the notes after the results.", "values": {"unscreened_plasma_energy_of_free_electrons_eV": 3.81, "least_unscreened_plasma_energy_over_polarisations_eV": 2.78, "polarisation_of_plasmon_and_onset": "along a", "lowest_plasmon_eV": 14.77, "interband_onset_eV": null, "reflectance_percent": {"450 nm": 45, "550 nm": 53, "633 nm": 53, "650 nm": 53}, "permittivity_at_633_nm": {"ε1": 0.88, "ε2": 19}, "dip_in_reflectance": {"wavelength_nm": 400, "reflectance_percent": 43}, "interband_ε2": {"0.5 eV": 40, "0.75 eV": 46, "1 eV": 28, "1.25 eV": 23, "1.5 eV": 20, "2 eV": 19, "3 eV": 12, "5 eV": 9.4}, "colour_CIELAB": {"L*": 78, "a*": -2, "b*": 7, "C*": 7}, "sunlight_absorbed_by_an_opaque_piece_percent": 44, "daylight_through_a_10_nm_film_percent": 26, "width_of_hyperbolic_range_eV": 0.0, "absorption_of_a_small_sphere_in_water_um2_per_um3": {"400 to 700 nm": 17, "700 to 1350 nm": 5.8}, "mean_interband_ε2_from_800_to_2500_nm": 31}, "structure": {"cell": {"a": 3.259, "b": 4.387, "c": 18.89}, "sites": [["Sc", "2a", 0, 0, 0], ["Sc", "4j", 0.5, 0, 0.3009], ["Al", "4i", 0, 0, 0.4323], ["Al", "4j", 0.5, 0, 0.1424]], "relaxed_in": "r²SCAN", "starting_structure": "a guess, made by putting other elements into a known structure and scaling its cell"}, "ground_state": {"method": "r²SCAN", "program": "dft", "energy_above_hull_meV_per_atom": 35, "magnetic_order": "ferromagnetic", "kind_of_order_is_decided_in_this_method": false}, "notes_on_the_results": {"notes": ["The free electrons' plasma energy is 3.81 eV (5.1 along a, 3.2 along b and 2.8 along c). The plasmon is given for light polarised along a, where the crystal conducts best. That polarisation's ε₁ first rises through zero at 2.76 eV, but with an ε₂ of 9.2 that is too damped to count as a plasmon. The lowest zero that is sharp, or has little loss, is the plasmon at 14.77 eV.", "For light polarised along a, the ε₂ of the transitions between bands is already over 1 at 0.3 eV, the lowest energy that is looked at, so no onset is given. A clear window, in which it stays under 1 just above the plasmon, is looked for only where the plasmon lies under 5 eV.", "At 633 nm, by axis, ε is −3.8 + 15i along a, 2.1 + 25i along b and 4.4 + 18i along c. Depending on the polarisation, it reflects 55% along a, 56% along b and 48% along c, a contrast of 8 points.", "The absorption of a small sphere of it in water has no strong, clear peak between 0.5 and 5 eV, but rises to 57 μm² per μm³ by 5 eV. The sphere's plasmon needs ε₁ near −3.5 and a small ε₂.", "From 0.98 eV to 3.08 eV, ε₁ is negative for one polarisation and positive for another, and that is the widest of several such stretches. But to count as hyperbolic it has to be larger in size than ε₂ in both, and no such range is 0.05 eV wide. Within that stretch it comes nearest at 1.56 eV, where ε is −9.0 + 17i along a, 4.5 + 23i along b and 6.1 + 20i along c.", "The remaining notes are on the crystal's structure and ground state.", "The magnetic order is undecided, since the lowest states are too close to rank with confidence. DFT often gives a metal weak moments that the real one lacks, so this one's may not be real."]}, "run_times": {"this_property": ["r²SCAN single point with independent-particle optics (7 atoms, 720 k-points, 180-point k-mesh for the optics, 80 bands, k·p interpolation between the k-points, spin-polarised): 40 s on 16 vCPUs (AMD EPYC)."]}}